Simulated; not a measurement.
{"fragment": "Al(N(CH3)2)2Cp", "formula": "AlC9H17N2", "abbreviations": {"Cp": "cyclopentadienyl, C5H5"}, "face": "γ-TiAl(110)", "about": "Part of a network of reactions for the thermal atomic layer deposition of TiAl on itself. The slab was cut from the crystal at rev-vdW-DF2's lattice (a = 2.808, c = 4.064 Å), and is 8.4 Å thick, with its lowest 57% of atoms held and Al outermost. Its indices are those of the usual four-atom cell, whose a is √2 times that one. In rev-vdW-DF2 it had the lowest surface energy, by only 1 to 3%, of 8 endings of 5 low-index faces that aren't polar, each in its smallest cell, at chemical potentials midway between those of the film's equilibria with its two neighbouring solids. In rev-vdW-DF2's tests of this slab with Cl, CO and an adatom, a finer k-mesh than the energies' moved an energy of adsorption by up to 0.02 eV (1.3%), a wider cell (where the site was the same) by 0.02 eV (1.4%), and more held layers by 0.09 eV (6.0%), where the percentages are of those energies' mean size. The film is taken to be this form of the crystal, though it may grow in another, or be amorphous. The clean slab has no moment in rev-vdW-DF2, but r²SCAN+rVV10 has a magnetic state that is 5 meV an atom lower, which isn't used.", "method": "Plane-wave PAW DFT. rev-vdW-DF2 made the structures and vibrations, from starts that learned potentials proposed, and r²SCAN+rVV10, optB88-vdW and RPBE are single points on those structures. optB88-vdW is close kin to rev-vdW-DF2, so their agreement shows little, and RPBE has no dispersion, so it binds large fragments too weakly. A star marks what is adsorbed. Each fragment is alone in its cell on a clean face, where a film that grows is crowded and rough. Energies are electronic, with no zero-point energy unless they say so. The slab is Al64Ti48, with its lowest 64 atoms held, in a cell of 1.83 nm² by 27.5 Å, with a dipole correction. Its k-mesh is 2×2 shifted for structures and 2×2 shifted for energies, which are extrapolated from a Gaussian smearing of 0.2 eV. Each energy had a search for lower electronic states. rev-vdW-DF2's also tested for a magnet, and the other methods have spin only where it found one. Free molecules and solids were relaxed in rev-vdW-DF2 too, in cells and meshes of their own, and each method has one cutoff for them and the slab. Atoms count as bonded within 1.22 times the sum of their covalent radii plus 0.1 Å, and hollows of different stacking aren't told apart. Wavenumbers are with the slab held still, so by the reduced mass the stretch of a bond to one of its atoms is too low, by up to about half where that atom is much the lighter.", "search": "The learned potential PET-MAD relaxed 112 starts, which were made by docking it at random sites. It then tried 96 changes to the lowest. Another learned potential relaxed 144 more starts. DFT relaxed 4 of the proposed structures.", "known_errors": ["Against 9 binding energies of H, O and small molecules on Ru, Rh and Ir, derived from measurements, the mean absolute error was 0.33 eV (29% of the mean size) in rev-vdW-DF2, 0.49 (43%) in r²SCAN+rVV10, 0.33 (29%) in optB88-vdW and 0.29 (25%) in RPBE. In rev-vdW-DF2, all of them were too strong. RPBE's error is mostly that of NH₃ and two alkanes, which it binds too weakly or not at all. In rev-vdW-DF2, 7 differences between them of over 0.2 eV (0.61 on average) were 25% off, and 100% had the right sign. So rev-vdW-DF2 missed our pass mark (0.2 eV and 25%, with differences under 50% off and 85% right in sign). Trends between faces are barely tested. No measured case had a halogen, a precursor or a large ligand, or was on Mo or a compound.", "In all 26 whole reactions that were checked against tabulated enthalpies (of metal halides, carbonyls and RuO₄), all four methods put the way from the gaseous precursor to the film too far uphill, by a mean 1.6 to 1.9 eV a molecule (47% to 57% of the mean size). Their spread doesn't show this error, and how it's shared among the steps is unknown.", "A random 75 early fragments were searched again, about three times as hard and from another seed. In rev-vdW-DF2 that found a state over 0.1 eV lower (3% of a mean formation energy) in 6 of them, by at most 0.8 eV. The larger ones among them had had about 50 to 65 starts on PET-MAD, where later ones have 112."], "first_starts_that_became_something_else_on_PET-MAD": {"Al(N(CH3)2)2* + (Cp)*": 2, "Al(cyclo[CCHCHCHCH])(N(CH3)2)2* + H*": 2}, "adsorption_energy_eV": {"reaction": "Al(N(CH3)2)2Cp(g) → Al(N(CH3)2)2(Cp)*", "rev-vdW-DF2": -2.64, "r²SCAN+rVV10": -2.78, "optB88-vdW": -2.67, "RPBE": -0.76, "range": "2.02 eV, 91% of their mean size (0.14 eV without RPBE)", "signs": "agree"}, "formation_energy_eV": {"reaction": "Al(solid) + 9 CH4(g) + 2 NH3(g) → Al(N(CH3)2)2(Cp)* + 12.5 H2(g)", "rev-vdW-DF2": 6.59, "r²SCAN+rVV10": 7.67, "optB88-vdW": 6.24, "RPBE": 10.2, "range": "3.96 eV, 52% of their mean size (1.43 eV without RPBE)", "signs": "agree"}, "desorption": {"about": "Whole, by detailed balance with an ideal gas, assuming that every collision sticks with no barrier, on 15 sites a nm². It may react sooner. The adsorbate's atoms vibrate harmonically on a rigid slab, with imaginary modes and those under 50 cm⁻¹ raised to that, which understates the entropy of what is loosely bound.", "°C": [200, 300, 400], "rev-vdW-DF2_zero_point_change_on_adsorbing_eV": 0.08, "free_energy_of_adsorption_at_10_Pa_eV": {"rev-vdW-DF2": [-0.94, -0.6, -0.26], "r²SCAN+rVV10": [-1.08, -0.74, -0.4], "optB88-vdW": [-0.97, -0.63, -0.3]}, "log10_rate_constant_per_s": {"rev-vdW-DF2": [-6.2, -1.5, 1.7], "r²SCAN+rVV10": [-7.7, -2.7, 0.7], "optB88-vdW": [-6.6, -1.8, 1.5], "range": [1.5, 1.2, 1.0]}, "unbound_at_this_structure_or_too_weakly_bound_for_a_rate_in": ["RPBE"]}, "in_rev-vdW-DF2": {"bonded": "Al to 2 Al and 1 Ti; N to 1 Al (×2)", "bonds_to_the_slab_Å": {"Al1–Al(s)": [2.71, 2.71], "Al1–Ti(s)": [2.9], "N6–Al(s)": [2.03], "N15–Al(s)": [2.03]}, "own_bonds_Å": {"Al1–N6": 2.02, "C2–N6": 1.47, "N6–C7": 1.48, "Al1–N15": 2.01, "C11–N15": 1.48, "N15–C16": 1.47, "C20–C22": 1.38, "Al1–C24": 2.14, "C22–C24": 1.46, "C24–C26": 1.46, "C20–C28": 1.44, "C26–C28": 1.39}, "bader_charge_e": -1.13, "bader_charges_e": {"Al1": 1.45, "C2": 0.29, "N6": -1.5, "C7": 0.3, "C11": 0.3, "N15": -1.49, "C16": 0.29, "C20": -0.11, "C22": -0.1, "C24": -0.48, "C26": -0.1, "C28": -0.13}, "work_function_eV": {"clean": 4.27, "with_it": 3.69}, "d_band_centre_of_the_bonded_atoms_when_clean_eV": 1.13, "largest_move_of_a_slab_atom_Å": 0.2, "wavenumbers_cm-1": "54 72 75 83 103 117 126 163 172 180 183 193 207 216 232 233 252 302 348 350 371 378 397 414 433 513 541 574 609 732 741 764 819 823 867 882 889 896 973 977 1019 1025 1041 1069 1072 1075 1092 1100 1109 1128 1132 1198 1202 1230 1297 1380 1382 1385 1405 1408 1414 1416 1422 1428 1432 1438 1448 1456 1474 1476 2847 2850 2894 2900 2909 2910 2944 2949 2996 2998 3003 3036 3062 3117 3128 3158 3161", "poses_and_their_eV_above_it_on_the_structures_mesh": [["Al to 2 Al and 1 Ti; N to 1 Al (×2)", 0.0], ["Al to 4 Al and 1 Ti; N to 1 Al (×2)", 0.09], ["Al to 2 Al and 1 Ti; N to 1 Al (×2)", 0.12], ["Al to 2 Al and 1 Ti; N to 1 Al (×2)", 0.3]], "structure_Å": "Al1 0.00 0.00 1.74; C2 1.95 -1.98 2.59; H3 2.32 -3.02 2.50; H4 2.04 -1.70 3.66; H5 2.60 -1.35 1.98; N6 0.55 -1.90 2.14; C7 -0.21 -2.88 2.94; H8 0.35 -3.84 2.96; H9 -1.18 -3.10 2.49; H10 -0.36 -2.55 3.99; C11 -2.71 -0.99 2.98; H12 -2.33 -1.02 4.02; H13 -3.78 -0.72 3.00; H14 -2.65 -2.00 2.54; N15 -1.97 -0.01 2.15; C16 -2.44 1.32 2.58; H17 -2.00 2.11 1.96; H18 -3.54 1.40 2.46; H19 -2.21 1.49 3.64; C20 1.56 3.28 2.65; H21 1.55 4.34 2.41; C22 0.48 2.54 3.11; H23 -0.50 2.94 3.32; C24 0.90 1.16 3.30; H25 0.48 0.55 4.12; C26 2.34 1.16 3.05; H27 3.01 0.33 3.21; C28 2.71 2.43 2.61; H29 3.72 2.73 2.35; Ti(s) 0.26 0.38 -1.12; Al(s) 0.28 -2.18 0.15; Al(s) -2.17 -0.38 0.16"}, "run_times": ["a search for a fragment's poses with the learned potential PET-MAD (141 atoms): 2,193 s on 16 vCPUs (Intel Xeon).", "relaxations with a learned potential, and not DFT (141 atoms): 33 s on one shared H100.", "rev-vdW-DF2 relaxation of a slab, 5 runs (112 to 141 atoms): 58 to 1,000 s each on 16 vCPUs (AMD EPYC, Intel Xeon).", "rev-vdW-DF2 single point on a slab, with a search for lower electronic states, 4 runs (112 to 141 atoms): 32 to 627 s each on 16 vCPUs (AMD EPYC).", "r²SCAN+rVV10 single point on a slab, with a search for lower electronic states, 2 runs (112 to 141 atoms): 96 to 164 s each on 16 vCPUs (AMD EPYC).", "optB88-vdW single point on a slab, with a search for lower electronic states, 2 runs (112 to 141 atoms): 53 to 77 s each on 16 vCPUs (AMD EPYC, Intel Xeon).", "RPBE single point on a slab, with a search for lower electronic states, 2 runs (112 to 141 atoms): 35 to 58 s each on 16 vCPUs (AMD EPYC, Intel Xeon).", "rev-vdW-DF2 force constants of an adsorbate by finite differences in the DFT code, 5 runs (141 atoms): 1,010 to 3,051 s each on 16 vCPUs (AMD EPYC, Intel Xeon)."]}